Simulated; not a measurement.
{"material": "amorphous Hf₅₇Sr₄₃ oxide", "nominal_atomic_percent": {"Hf": 22.18, "O": 61.09, "Sr": 16.73}, "how_its_cells_were_made": "The learned potential PET-MAD-S 1.6 cooled 6 melts of about 99 atoms (starting temperature 4300 to 4500 K) at 95 to 99 K/ps, with its pressure corrected to DFT's, to 45% of their starting temperature, and then to 300 K in a few ps. VASP, in r²SCAN+rVV10 without spin, then relaxed each glass's atoms and volume at 0 K. Springs kept the hot anions from pairing. So fast a quench leaves more disorder than a real glass has, and the composition may really crystallise or unmix.", "cell": "Number 6 of 6. One cell's values scatter about the glass's.", "atoms_in_the_cell": {"Hf": 22, "O": 61, "Sr": 17}, "structure": {"method": "A learned potential's quench, last relaxed in r²SCAN+rVV10 by our DFT code.", "cubic_cell_side_angstrom": 11.541, "positions_angstrom": {"Hf": [[4.16, 2.86, 1.82], [6.23, 6.51, 5.05], [6.46, 5.18, 1.59], [9.88, 1.81, 10.57], [0.95, 2.71, 1.52], [7.3, 11.07, 10.4], [11.12, 8.13, 3.22], [10.91, 10.02, 5.59], [0.64, 10.97, 10.52], [5.88, 4.83, 7.75], [5.86, 2.67, 10.22], [3.47, 6.72, 6.95], [7.85, 5.2, 10.35], [10.11, 4.71, 1.77], [1.58, 8.64, 0.82], [7.53, 1.92, 1.3], [1.46, 4.05, 7.18], [2.09, 2.23, 9.88], [11.07, 4.95, 10.14], [6.2, 0.71, 7.48], [9.74, 10.91, 8.28], [4.72, 9.83, 5.78]], "O": [[11.26, 3.68, 3.03], [2.35, 0.21, 9.79], [2.0, 2.18, 7.88], [0.26, 10.51, 8.59], [1.93, 3.41, 5.39], [1.5, 6.07, 6.74], [0.46, 1.12, 2.57], [9.62, 2.59, 0.94], [6.5, 10.36, 6.79], [8.47, 9.61, 9.49], [6.4, 2.84, 8.19], [9.55, 3.74, 9.71], [10.69, 6.29, 2.88], [0.4, 1.7, 11.07], [2.7, 2.02, 0.57], [7.97, 0.35, 8.44], [2.4, 3.79, 2.4], [7.09, 1.57, 5.92], [6.08, 8.51, 5.07], [6.14, 4.5, 5.74], [4.41, 0.32, 6.47], [7.01, 6.53, 0.04], [3.92, 6.47, 4.95], [3.18, 7.07, 8.96], [6.1, 6.43, 3.06], [8.32, 1.35, 3.07], [5.62, 0.67, 9.53], [3.29, 8.88, 6.79], [10.9, 6.6, 9.14], [3.9, 2.93, 10.01], [9.61, 5.75, 11.44], [0.67, 8.89, 10.6], [9.77, 0.05, 6.28], [10.99, 8.96, 1.4], [3.82, 4.68, 7.44], [4.59, 4.78, 1.04], [9.97, 9.11, 7.19], [7.19, 3.76, 0.05], [5.5, 1.74, 0.54], [10.17, 11.26, 10.83], [8.13, 6.58, 5.57], [1.55, 8.01, 2.78], [1.28, 4.17, 9.42], [3.95, 1.66, 3.34], [7.85, 1.63, 10.63], [7.73, 11.44, 0.85], [8.3, 4.72, 2.43], [5.56, 6.81, 7.22], [5.74, 4.84, 9.81], [3.31, 7.79, 0.48], [6.18, 3.25, 2.52], [5.83, 9.86, 10.81], [4.15, 10.03, 3.95], [9.95, 9.85, 3.86], [0.01, 8.11, 5.19], [11.03, 3.9, 6.74], [10.44, 1.31, 8.71], [1.89, 10.56, 0.77], [7.8, 5.65, 8.4], [0.29, 4.47, 0.44], [0.94, 11.19, 5.3]], "Sr": [[11.53, 2.02, 4.84], [10.3, 6.33, 6.57], [2.22, 11.42, 7.36], [7.76, 11.13, 4.65], [3.25, 5.28, 10.61], [1.04, 8.13, 8.34], [2.38, 11.41, 3.27], [8.94, 2.64, 7.51], [9.78, 8.2, 10.96], [4.12, 11.4, 11.43], [7.74, 3.35, 4.34], [10.03, 11.36, 1.9], [5.14, 7.74, 10.35], [4.27, 2.72, 5.45], [1.61, 5.39, 3.97], [7.61, 8.26, 7.4], [4.16, 7.87, 2.93]]}}, "density": {"method": "The volume that VASP's r²SCAN+rVV10 gave after the learned potential's quench.", "known_error": "It was 4% from the measured density (root mean square) in 45 oxide glasses and dense films.", "g_per_cm3": 6.91}, "thermal_conductivity": {"method": "Calculated by the harmonic theory of Allen and Feldman, in r²SCAN+rVV10 without spin, by our plane-wave PAW DFT code. That relaxed the cell's atoms again at its volume, to 0.003 eV/Å, and found its force constants by perturbation theory, at 500 eV and Γ. They were interpolated to 4×4×4 wavevectors, with the long-ranged forces of the Born charges. A mode's diffusivity sums its couplings to the others by the heat flux, and we gave that sum's delta function a Gaussian's standard deviation of 0.94 meV, which is four spacings of the lower half of the modes. The modes have Bose–Einstein statistics, and the structure is frozen at every temperature. Anharmonicity, the long free paths of sound waves, any electrons' heat and a film's interfaces are left out.", "known_error": "It usually reads low, and it failed its check on films. For about 55 bulk oxide glasses at room temperature, it gave a median 0.8 of the measured value, and 0.65 to 1.1 for eight in ten. About a quarter of those were measured as diffusivities, which we multiplied by our own heat capacities. For 19 oxide and nitride films the median was 0.8 too, but that range was 0.5 to 1.6, and it predicted the changes between one laboratory's films no better than assuming none. In–Zn and In–Ga–Zn oxides read 0.45 to 0.75, and no oxide of Hf or Zr could be checked. Other temperatures are nearly unchecked, and the cold values can be much lower still, as Si₃N₄'s was at 100 K.", "at_300_k_w_per_m_k": 0.652, "along_x_y_and_z_at_300_k_w_per_m_k": [0.67, 0.627, 0.66], "by_temperature_w_per_m_k": {"100 K": 0.379, "150 K": 0.488, "200 K": 0.564, "250 K": 0.616, "300 K": 0.652, "400 K": 0.696, "500 K": 0.72, "600 K": 0.734}}, "dielectric_response": {"method": "Perturbation theory in r²SCAN+rVV10 by our DFT code, on a shifted 2×2×2 mesh, with the ions' part from the harmonic modes at Γ. One soft mode can dominate that part in a cell.", "known_error": "These weren't themselves checked against measurements. In 356 oxide cells both constants were a median 2% above those of a method in VASP, whose static constant erred by about 25% against measured oxides. That one was 1.6 to 1.8 times too high for five of nine films with much La or Zr, and only 0.4 to 0.6 of the four highest measured constants, those of Nb₂O₅, SrTa₂O₆, LaLuO₃ and a bismuth borate.", "electronic_dielectric_constant": 3.61, "static_dielectric_constant": 14.6, "mean_born_charges_e": {"Hf": 4.43, "O": -2.31, "Sr": 2.55}}, "run_times": ["r²SCAN+rVV10 relaxation, perturbation theory with a field and Allen–Feldman sums in our DFT code (100 atoms): 1,019 s on 16 vCPUs (AMD EPYC)."]}